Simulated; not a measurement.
{"formula": "Sc4AuGa3", "space_group": "P4/mmm", "property": "plasma frequency and Fermi velocity", "method": {"name": "r²SCAN", "program": "The DFT code and BoltzTraP2 26.3.1", "known_error": "In our tests on 28 metals, its plasma frequencies missed the measured ones by 13% in the median and were mostly too high, most of all in the magnets Fe and FeSn, at 1.7 and 2.6 times the measured."}, "notes": ["BoltzTraP2 interpolated the bands from 840 irreducible k-points. The sums over the Fermi surface are at 300 K, without spin–orbit coupling. The plasma frequency is Drude's, unscreened. All electrons are taken to have one mean free path λ, which isn't calculated. Correlations that make electrons heavier are left out."], "values": {"plasma_frequency_eV": 3.18, "rms_fermi_velocity_1e5_m_per_s": 3.77, "resistivity_times_mean_free_path_1e-16_ohm_m2": 19.9, "lowest_plasma_frequency_eV": 2.04, "highest_plasma_frequency_eV": 3.62, "resistivity_times_mean_free_path_along_best_axis_1e-16_ohm_m2": 15.8, "resistivity_times_mean_free_path_along_worst_axis_1e-16_ohm_m2": 42.0}, "structure": {"cell": {"a": 3.376, "c": 13.263}, "sites": [["Sc", "2g", 0, 0, 0.1267], ["Sc", "2g", 0, 0, 0.3761], ["Au", "1c", 0.5, 0.5, 0], ["Ga", "1d", 0.5, 0.5, 0.5], ["Ga", "2h", 0.5, 0.5, 0.2526]], "relaxed_in": "r²SCAN", "starting_structure": "a calculated one from the Alexandria database"}, "ground_state": {"method": "r²SCAN", "program": "dft", "energy_above_hull_meV_per_atom": 40, "magnetic_order": "none"}, "notes_on_the_results": {"notes": ["The plasma frequency is 3.62 eV in the ab plane and 2.04 along c, with a root mean square of 3.18. On their own k-mesh, these sums have 0.51 states per eV and atom at the Fermi level.", "The resistivity times λ is 15.8 × 10⁻¹⁶ Ω m² in the ab plane and 42.0 along c, with a harmonic mean of 19.9."]}, "run_times": {"this_property": ["r²SCAN single point with band energies, 2 runs (8 atoms, 288 k-points): 18 s (bands at 144 k-points) and 23 s (bands at 63 k-points) on 4 vCPUs (Intel Xeon).", "r²SCAN single point with band energies, 5 runs (8 atoms, 288 k-points): from 11 s (bands at 330 k-points) to 17 s (bands at 840 k-points) on 16 vCPUs (AMD EPYC), summing to 71 s.", "BoltzTraP2, band interpolation and Boltzmann transport, 4 runs (8 atoms): from 5 s (7 bands, 63 irreducible k-points) to 14 s (8 bands, 840 irreducible k-points) on 4 vCPUs (Intel Xeon), summing to 30 s.", "Together these used 24 vCPU-minutes."]}}